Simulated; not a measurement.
{"formula": "In4AsSe3", "space_group": "I4/mmm", "property": "orbital make-up of the electronic states", "method": {"name": "r²SCAN+rVV10, with Löwdin's projections of the states", "program": "our DFT code", "known_error": "In our tests on 61 crystals, our DFT code and VASP agreed within 0.05 eV on a centre and 1 point on a share nine times in ten, but another choice of orbitals often changes a share by 10 to 60% of itself, and typically moves a centre by 0.1 eV, or by 0.3 for an early metal's d and 0.7 for a metal's p."}, "notes": ["Our DFT code projects the states on free atoms' orbitals, made orthogonal by Löwdin's method, and our own script averages over energy, so counts and shares are approximate.", "A shell's centre is the mean energy of the middle 80% of its filled states, over all its element's atoms, and its marks are the means around their 10% and 90% points. Its count includes its share of the bonds, so a formally empty shell has one too.", "Energies are from the Fermi level, and states are counted down to −17 eV. A shell may have gaps between its marks, so its centre is a mean and needn't be a level. Weight in a distant band can pull a mark far out, and the centre too.", "Densities of states are of both spins, and are converged to about 5%, except beside narrow peaks and in dips. Those at the Fermi level are averaged over about 0.1 eV, so beside a steep edge they take in its tail.", "The rest of the states lies in shells that aren't named, such as most elements' outer s, or in no orbital, as between the atoms.", "These states are calculated without spin–orbit coupling, which would split In 5p and Se 4p."], "structure": {"cell": {"a": 5.763, "c": 11.574}, "sites": [["In", "4c", 0, 0.5, 0], ["In", "4e", 0, 0, 0.2434], ["As", "2a", 0, 0, 0], ["Se", "2b", 0, 0, 0.5], ["Se", "4d", 0, 0.5, 0.25]], "relaxed_in": "r²SCAN+rVV10", "starting_structure": "a calculated one from the Alexandria database"}, "values": {"filled_shells": {"In 5s": {"electrons_per_atom": 1.3, "centre_eV": -5.03, "lower_mark_eV": -9.1, "upper_mark_eV": -0.7}, "In 5p": {"electrons_per_atom": 1.5, "centre_eV": null, "lower_mark_eV": null, "upper_mark_eV": -1.6}, "As 4s": {"electrons_per_atom": 1.6, "centre_eV": -10.96, "lower_mark_eV": -12.1, "upper_mark_eV": -6.0}, "As 4p": {"electrons_per_atom": 3.7, "centre_eV": -3.25, "lower_mark_eV": -6.6, "upper_mark_eV": -1.5}, "Se 4p": {"electrons_per_atom": 4.5, "centre_eV": -3.98, "lower_mark_eV": -6.7, "upper_mark_eV": -1.9}}, "states_at_the_fermi_level_per_eV_per_atom": 0.33, "mean_states_per_eV_per_atom_in_ranges_from_the_fermi_level": {"−1.5 to 0 eV": 0.2, "−0.3 to 0 eV": 0.29, "0 to 0.3 eV": 0.37, "0 to 1.5 eV": 0.37}, "shares_at_the_fermi_level_percent": {"In 5s": 41, "Se 4p": 26, "In 5p": 20, "As 4p": 8, "As 4s": 1, "the rest": 5}, "states_at_the_fermi_level_per_eV_per_atom_of_its_element": {"In 5s": 0.27, "In 5p": 0.13, "As 4s": 0.023, "As 4p": 0.21, "Se 4p": 0.23}}, "ground_state": {"method": "r²SCAN+rVV10", "program": "our DFT code", "energy_above_hull_meV_per_atom": 80, "magnetic_order": "none"}, "notes_on_the_results": {"notes": ["Part of In 5p lies far down, among the s bands, which pull its lower mark down to −14.1 eV, and can pull its centre too, which comes out at −5.96 eV, so neither is given as a value.", "Within 1.5 eV of the Fermi level the density of states, per eV and atom and averaged over about 0.1 eV, is highest (0.40) at +0.80 eV. Within 1.5 eV of the Fermi level it is lowest (0.13) at −1.25 eV."]}, "run_times": {"this_property": ["Our DFT code, r²SCAN+rVV10 single point with density of states (8 atoms, 7×7×7 k-mesh, 13×13×13 k-mesh for the density of states): 21 s on 16 vCPUs (AMD EPYC)."]}}